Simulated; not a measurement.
{"material": "amorphous SiO₂/largely crystalline HfO₂ with an oxide layer of 75% Sn and 25% Y", "family": "dipole layers between amorphous silica and largely crystalline hafnia", "design": {"dopant": "Sn", "codopant": "Y", "share": 25}, "added_cations_1e14_per_cm2": {"Sn": 5.44, "Y": 1.81}, "method": "Learned potentials made this structure. NEP89 quenched the two films, and PET-MAD relaxed them, and then, with every mass set to 25 u, melted the middle of the stack at 5000 K, held it at 3200 K for 4.5 ps, cooled it to 1400 K in 9 ps and then to 100 K, and relaxed it. r²SCAN at 500 eV (PAW, Γ point, dipole correction) then relaxed it for up to 12 steps, towards 0.12 eV/Å. Atoms tagged 0 stayed where the potentials put them, and those tagged 2 moved as one body. The undoped stacks' and crystalline oxides' values were calculated beforehand in the DFT code, with the same PAW files. A threshold shift is the vacuum step of a blank, which is the same stack with a layer of HfO₂, less this stack's.", "check_against_measurements": "This method missed its check: for six elements, differences between mean shifts were 0.32 V off, where 0.25 was allowed and predicting no change gives 0.44. That supports a large change's direction, and not its size. The other quantities are unchecked. No measured shift was compared for Sn. Measured with Y alone, in other stacks: −0.14 V for 0.1 nm of its oxide, and −0.22 V for 0.7 nm (Zheng et al., IEEE Transactions on Electron Devices, 2022).", "limits": "There is no silicon channel, gate metal or fixed charge, and the layer was put at the interface by hand. The potentials have no explicit long-range electrostatics. PET-MAD's energies favour large dipoles more than r²SCAN's do, so it probably exaggerates differences between layers. The slab's free faces can set its gap. The melt's height is fixed by an assumed volume for each oxide, which the added thickness mostly repeats.", "note": "This is one small glass. Its step scatters from glass to glass by 0.6 to 1.2 V, depending on the layer, so only the mean of many is a prediction. A state's shares are as the DFT code divides it among the atoms, and another division would give other shares.", "zero_of_the_shifts": "The blank only adds HfO₂ to HfO₂, which should shift nothing, yet its vacuum step lies 0.26 ± 0.05 V from that of the stack with no layer, for an unknown cause. So the zero of these shifts is unsure by about that much, and those from the blank were mostly more negative than the measured ones. This layer's mean shift is negative from the blank and positive from the stack with no layer, so the calculation doesn't show which way it moves a threshold.", "threshold_shift_of_all_cells_V": {"mean": -0.056, "standard_error": 0.067, "cells": 123, "mean_from_the_stack_with_no_layer": 0.187}, "left_out_of_the_mean_because": "the gap was under 0.2 eV", "r2SCAN": {"vacuum_step_hafnia_less_silica_eV": -1.552, "slab_gap_eV": 0.011, "highest_filled_state_shares": {"O": 0.93, "Si": 0.0, "Hf": 0.04, "Sn": 0.03, "Y": 0.0}, "lowest_empty_state_shares": {"O": 0.83, "Si": 0.01, "Hf": 0.02, "Sn": 0.14, "Y": 0.0}, "threshold_shift_V": -0.065, "largest_force_left_eV_per_angstrom": 0.04, "dopants": {"Sn": {"effective_coordination_number": 4.43, "oxygen_bond_angstrom": 2.009, "share_of_its_oxygens_on_Si": 0.52, "share_of_its_oxygens_on_Hf": 0.39}, "Y": {"effective_coordination_number": 5.53, "oxygen_bond_angstrom": 2.309, "share_of_its_oxygens_on_Si": 0.27, "share_of_its_oxygens_on_Hf": 0.55}}, "Si_O_Si_bridges": 42, "oxygens_on_one_Si": 13, "O_O_bonds": 0}, "structure_from_the_learned_potentials": {"cell_angstrom": [10.5, 10.5, 29.0], "elements": "O O O O Si O Si O O O O O Si O O Si Si Si O Si Si O O O Si O Si O O Si O O O Si O O O O O Si Si O O Si O O O O O Si Si O O O O O O Si Si O Si O O O Si Si O O Si O O Si O O Hf Hf O O O O O O O O O Hf Hf O Hf O Hf Hf Hf Hf O O Hf O Hf O O O O O O O O Hf Hf O Hf Hf Hf O O O Hf O O O O O O Hf O Hf O O O O O O Hf Hf O O O Hf O O O O Hf Hf O Sn O O O Sn Y O Sn O Sn O O O Sn O O O Sn O Y O O", "tags": "10110000110111101011100100001110110111110001000101110100000011100101001011211212112221121211122221221211121222221122222121121111121221211112221211111111111111111111111", "positions_angstrom": [[3.06, 7.815, 10.217], [8.443, 6.073, 7.62], [5.09, 3.581, 12.076], [5.416, 1.374, 17.95], [9.724, 2.888, 8.101], [2.887, 0.908, 7.806], [4.263, 3.494, 6.773], [10.034, 6.24, 5.61], [0.807, 9.124, 9.918], [9.74, 1.38, 12.776], [4.219, 4.968, 6.106], [9.467, 6.325, 10.042], [3.371, 1.851, 9.063], [4.14, 5.473, 10.411], [0.529, 4.872, 11.51], [7.697, 0.242, 5.631], [8.58, 2.495, 12.864], [8.454, 5.959, 5.986], [6.717, 9.799, 9.612], [1.312, 4.952, 12.938], [4.37, 5.046, 11.971], [3.634, 6.554, 7.968], [2.22, 6.694, 5.804], [8.606, 3.453, 11.545], [1.938, 1.7, 6.719], [7.77, 4.581, 5.396], [6.352, 8.117, 5.89], [4.83, 7.526, 5.746], [6.936, 6.943, 9.807], [8.276, 8.563, 15.305], [6.555, 2.256, 10.342], [3.028, 2.708, 6.017], [8.93, 8.802, 8.747], [8.07, 5.999, 9.211], [8.655, 2.882, 6.914], [8.974, 2.12, 9.313], [8.77, 4.814, 16.45], [0.882, 6.067, 14.081], [2.333, 2.101, 10.334], [7.923, 3.082, 10.122], [7.491, 9.409, 8.274], [9.236, 10.458, 5.187], [0.541, 7.594, 7.705], [1.97, 8.749, 10.99], [6.641, 9.567, 5.158], [3.904, 3.24, 8.366], [10.012, 4.357, 8.736], [8.183, 8.183, 16.861], [6.643, 8.289, 7.473], [3.13, 6.358, 9.491], [5.89, 2.18, 11.803], [2.694, 10.075, 11.489], [7.672, 0.173, 7.265], [1.36, 7.981, 12.262], [0.144, 10.117, 7.472], [0.609, 8.67, 5.303], [5.844, 3.1, 6.602], [0.024, 8.908, 8.553], [0.727, 7.261, 6.104], [7.322, 1.73, 5.079], [0.199, 5.27, 9.956], [8.655, 3.376, 14.21], [1.654, 5.709, 9.405], [1.306, 0.767, 5.547], [0.179, 10.134, 5.842], [3.26, 1.09, 11.378], [0.671, 2.4, 7.52], [7.556, 10.012, 15.118], [3.73, 6.478, 6.371], [7.495, 7.1, 5.344], [4.333, 0.989, 10.015], [7.357, 3.101, 5.985], [2.176, 5.222, 19.857], [2.16, 2.325, 18.974], [7.334, 7.064, 23.493], [0.921, 3.513, 19.83], [7.304, 1.432, 19.764], [8.482, 1.815, 23.921], [7.629, 3.804, 18.906], [8.808, 3.566, 22.108], [10.064, 2.026, 20.292], [4.745, 8.856, 20.288], [3.232, 5.311, 23.919], [0.834, 3.562, 21.915], [0.795, 8.814, 23.874], [3.789, 8.574, 17.033], [8.872, 1.837, 18.669], [8.483, 8.813, 23.921], [5.858, 3.364, 19.71], [6.083, 3.567, 21.909], [4.138, 1.302, 14.402], [3.491, 1.922, 17.636], [0.984, 7.013, 19.741], [7.334, 3.565, 23.495], [3.238, 8.818, 23.918], [6.042, 8.816, 23.862], [4.674, 8.817, 22.388], [1.917, 8.341, 16.041], [9.926, 8.815, 22.399], [3.237, 1.815, 23.917], [7.271, 9.056, 19.806], [3.553, 3.565, 22.1], [7.726, 6.675, 19.125], [2.65, 1.714, 12.866], [4.371, 7.498, 15.432], [3.558, 7.065, 22.108], [4.497, 3.747, 18.242], [4.673, 1.817, 22.388], [7.337, 0.063, 23.494], [0.793, 1.816, 23.876], [9.925, 1.816, 22.4], [2.087, 3.563, 23.498], [5.814, 0.034, 19.649], [9.527, 10.456, 18.081], [8.806, 7.068, 22.103], [6.037, 5.316, 23.865], [2.087, 7.065, 23.499], [6.084, 7.063, 21.907], [0.836, 7.068, 21.914], [5.132, 5.337, 20.21], [3.557, 0.067, 22.101], [0.354, 1.822, 15.76], [2.826, 10.449, 17.563], [2.092, 0.064, 23.5], [10.228, 8.568, 20.224], [5.929, 7.27, 19.726], [7.841, 1.892, 16.82], [2.134, 4.865, 17.005], [4.752, 1.755, 20.319], [0.789, 5.319, 23.866], [5.637, 9.465, 17.743], [8.48, 5.317, 23.918], [4.671, 5.314, 22.39], [3.422, 5.495, 18.301], [6.041, 1.818, 23.862], [4.873, 6.939, 18.038], [10.122, 5.287, 20.213], [8.945, 5.276, 18.414], [2.503, 7.538, 18.547], [8.81, 0.065, 22.109], [0.836, 0.064, 21.919], [6.085, 0.064, 21.908], [8.85, 8.562, 18.713], [9.921, 5.318, 22.394], [7.102, 1.822, 12.809], [6.335, 0.394, 16.375], [5.839, 2.06, 15.153], [10.207, 3.514, 18.164], [10.208, 6.933, 18.182], [6.26, 8.426, 11.008], [0.83, 10.279, 16.588], [2.911, 5.004, 12.676], [5.818, 6.535, 14.622], [7.513, 4.462, 9.406], [1.138, 8.121, 14.228], [4.796, 1.062, 12.314], [9.859, 8.739, 14.926], [7.525, 7.463, 14.352], [0.873, 1.555, 13.832], [0.945, 3.612, 13.79], [5.306, 6.107, 12.75], [4.551, 10.228, 15.45], [7.349, 3.489, 15.698], [3.046, 2.24, 15.716], [0.428, 4.093, 15.942], [1.537, 10.239, 14.374], [5.942, 4.832, 15.556]]}, "structure_after_r2SCAN": {"cell_angstrom": [10.5, 10.5, 29.0], "elements": "O O O O Si O Si O O O O O Si O O Si Si Si O Si Si O O O Si O Si O O Si O O O Si O O O O O Si Si O O Si O O O O O Si Si O O O O O O Si Si O Si O O O Si Si O O Si O O Si O O Hf Hf O O O O O O O O O Hf Hf O Hf O Hf Hf Hf Hf O O Hf O Hf O O O O O O O O Hf Hf O Hf Hf Hf O O O Hf O O O O O O Hf O Hf O O O O O O Hf Hf O O O Hf O O O O Hf Hf O Sn O O O Sn Y O Sn O Sn O O O Sn O O O Sn O Y O O", "tags": "10110000110111101011100100001110110111110001000101110100000011100101001011211212112221121211122221221211121222221122222121121111121221211112221211111111111111111111111", "positions_angstrom": [[3.138, 7.782, 10.213], [8.443, 6.073, 7.62], [5.022, 3.521, 12.022], [5.083, 1.031, 17.845], [9.724, 2.888, 8.101], [2.887, 0.908, 7.806], [4.263, 3.494, 6.773], [10.034, 6.24, 5.61], [0.835, 9.087, 9.904], [9.644, 1.254, 12.688], [4.219, 4.968, 6.106], [9.404, 6.29, 10.076], [3.383, 1.842, 9.049], [4.033, 5.355, 10.35], [0.474, 4.716, 11.452], [7.697, 0.242, 5.631], [8.509, 2.384, 12.829], [8.454, 5.959, 5.986], [6.666, 9.775, 9.62], [1.206, 4.781, 12.9], [4.24, 4.944, 11.907], [3.634, 6.554, 7.968], [2.22, 6.694, 5.804], [8.524, 3.41, 11.569], [1.938, 1.7, 6.719], [7.77, 4.581, 5.396], [6.352, 8.117, 5.89], [4.83, 7.526, 5.746], [6.878, 6.9, 9.741], [8.046, 8.353, 15.206], [6.531, 2.199, 10.325], [3.028, 2.708, 6.017], [8.924, 8.823, 8.786], [8.051, 5.948, 9.193], [8.655, 2.882, 6.914], [8.977, 2.119, 9.318], [8.419, 4.589, 16.397], [0.696, 5.92, 13.97], [2.339, 2.07, 10.32], [7.891, 3.043, 10.119], [7.491, 9.409, 8.274], [9.236, 10.458, 5.187], [0.541, 7.594, 7.705], [1.985, 8.669, 10.964], [6.641, 9.567, 5.158], [3.904, 3.24, 8.366], [10.012, 4.357, 8.736], [7.827, 7.921, 16.737], [6.643, 8.289, 7.473], [3.092, 6.33, 9.462], [5.821, 2.121, 11.766], [2.715, 9.981, 11.477], [7.672, 0.173, 7.265], [1.35, 7.84, 12.183], [0.144, 10.117, 7.472], [0.609, 8.67, 5.303], [5.844, 3.1, 6.602], [0.024, 8.908, 8.553], [0.727, 7.261, 6.104], [7.322, 1.73, 5.079], [0.157, 5.257, 9.955], [8.584, 3.182, 14.237], [1.577, 5.802, 9.426], [1.306, 0.767, 5.547], [0.179, 10.134, 5.842], [3.219, 1.014, 11.331], [0.671, 2.4, 7.52], [7.363, 9.819, 15.021], [3.73, 6.478, 6.371], [7.495, 7.1, 5.344], [4.322, 0.922, 9.979], [7.357, 3.101, 5.985], [1.796, 4.905, 19.752], [1.777, 2.043, 18.837], [6.932, 6.723, 23.401], [0.543, 3.199, 19.741], [6.932, 1.13, 19.688], [8.08, 1.473, 23.829], [7.256, 3.495, 18.839], [8.406, 3.225, 22.016], [9.71, 1.687, 20.206], [4.366, 8.532, 20.181], [2.829, 4.97, 23.827], [0.432, 3.22, 21.823], [0.393, 8.473, 23.782], [3.478, 8.298, 16.947], [8.518, 1.531, 18.602], [8.081, 8.471, 23.829], [5.497, 3.036, 19.64], [5.68, 3.225, 21.817], [3.956, 1.093, 14.324], [3.144, 1.614, 17.545], [0.598, 6.686, 19.66], [6.932, 3.223, 23.403], [2.835, 8.477, 23.826], [5.639, 8.475, 23.77], [4.271, 8.475, 22.296], [1.68, 8.107, 15.938], [9.523, 8.474, 22.307], [2.834, 1.474, 23.825], [6.901, 8.722, 19.742], [3.151, 3.223, 22.008], [7.329, 6.381, 18.986], [2.517, 1.562, 12.824], [4.185, 7.294, 15.354], [3.156, 6.724, 22.016], [4.172, 3.417, 18.137], [4.271, 1.475, 22.296], [6.935, -0.278, 23.402], [0.39, 1.475, 23.784], [9.523, 1.474, 22.308], [1.685, 3.222, 23.406], [5.465, -0.286, 19.584], [9.154, 10.153, 17.982], [8.404, 6.726, 22.011], [5.635, 4.974, 23.773], [1.685, 6.723, 23.407], [5.682, 6.722, 21.815], [0.434, 6.726, 21.822], [4.735, 5.006, 20.113], [3.155, -0.274, 22.009], [0.124, 1.569, 15.694], [2.515, 10.15, 17.462], [1.689, -0.277, 23.408], [9.846, 8.252, 20.137], [5.559, 6.935, 19.671], [7.548, 1.65, 16.742], [1.806, 4.585, 16.896], [4.366, 1.424, 20.21], [0.387, 4.978, 23.774], [5.386, 9.206, 17.648], [8.077, 4.976, 23.826], [4.268, 4.973, 22.298], [3.067, 5.167, 18.221], [5.639, 1.476, 23.77], [4.5, 6.655, 17.955], [9.741, 4.97, 20.134], [8.561, 4.962, 18.362], [2.134, 7.211, 18.439], [8.408, -0.277, 22.017], [0.433, -0.278, 21.827], [5.682, -0.277, 21.816], [8.478, 8.262, 18.621], [9.519, 4.977, 22.302], [7.013, 1.757, 12.796], [6.103, 0.154, 16.266], [5.63, 1.859, 15.064], [9.833, 3.207, 18.082], [9.833, 6.63, 18.105], [6.091, 8.322, 10.864], [0.48, 10.02, 16.482], [2.813, 4.848, 12.663], [5.635, 6.362, 14.517], [7.489, 4.424, 9.399], [0.924, 7.936, 14.106], [4.716, 1.012, 12.279], [9.648, 8.494, 14.911], [7.331, 7.286, 14.193], [0.755, 1.385, 13.787], [0.816, 3.448, 13.755], [5.137, 6.094, 12.62], [4.338, 9.994, 15.352], [7.103, 3.249, 15.575], [2.797, 1.96, 15.623], [0.062, 3.847, 15.857], [1.274, 10.006, 14.273], [5.714, 4.596, 15.3]]}, "run_times": ["melt and quench of 2 cells with the learned potential PET-MAD, 64 runs (167 atoms): 2,192 to 5,399 s each on 4 vCPUs (AMD EPYC, Intel Xeon).", "r²SCAN relaxation, 127 runs (167 atoms): 117 to 1,279 s each on 16 vCPUs (AMD EPYC, Intel Xeon).", "HSE06 single point, 4 runs (167 atoms): 496 to 995 s each on 16 vCPUs (AMD EPYC, Intel Xeon)."]}